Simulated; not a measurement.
{"formula": "KAgScCl6", "space_group": "C2", "property": "refractive index and optical absorption", "method": {"name": "r²SCAN+rVV10 by independent particles, moved to HSE06's gap, without excitons, local fields, phonons or spin–orbit coupling", "program": "dft", "known_error": "We have no test on magnets, and in our tests on 54 other crystals with direct gaps over 1.2 eV, it missed the refractive index measured below the gap by 3% on average."}, "notes": ["The onsets share the error of HSE06's gap. We have no test on such magnets, and in our tests on 44 magnetic insulators of 3d metals HSE06 missed the measured gap by 0.7 eV on average.", "The remaining notes are on the crystal's structure and ground state.", "Without a U, the gap in r²SCAN+rVV10 of a compound with moments on an open d shell can be several times too narrow.", "r²SCAN+rVV10 can choose the wrong magnetic order, or give one to a crystal that really has none."], "caution": "Some of these results are doubtful; see the notes after them.", "structure": {"cell": {"a": 6.912, "b": 10.976, "c": 6.606, "beta": 94.36}, "sites": [["K", "2a", 0, 0, 0], ["Ag", "2b", 0, 0.3182, 0.5], ["Sc", "2b", 0, 0.662, 0.5], ["Cl", "4c", 0.1199, 0.4849, 0.726], ["Cl", "4c", 0.1658, 0.7966, 0.7432], ["Cl", "4c", 0.1968, 0.1617, 0.6936]], "relaxed_in": "r²SCAN+rVV10", "starting_structure": "a calculated one from the Alexandria database"}, "values": {"refractive_index_at_long_wavelengths": 1.89, "electronic_permittivity": 3.57, "refractive_index_at_589_nm": 1.99, "refractive_index_at_589_nm_by_polarisation": {"at 38° from a": 1.63, "at 42° from c": 2.03, "along b": 2.26}, "birefringence_at_long_wavelengths": 0.276, "birefringence_at_589_nm": 0.63, "abbe_number": null, "onset_of_direct_absorption_at_1_per_μm_eV": 1.69, "onset_above_band_gap_eV": 0.15, "onset_of_direct_absorption_at_10_per_μm_eV": 2.46, "direct_absorption_at_589_nm_per_μm": 0.57, "efficiency_of_an_ideal_solar_cell_0.5_μm_thick_by_direct_absorption_percent": 16.4}, "ground_state": {"method": "r²SCAN+rVV10", "program": "dft", "energy_above_hull_meV_per_atom": 43, "magnetic_order": "antiferromagnetic", "kind_of_order_is_decided_in_this_method": false}, "notes_on_the_results": {"notes": ["Every transition is moved up by 0.96 eV, which makes the least direct gap 1.69 eV, as in HSE06. The band gap in HSE06 is 1.54 eV, and without phonons nothing is absorbed between the two.", "The transition across r²SCAN+rVV10's least direct gap is weak: its Kane energy 2|p|²/m is 0.01 eV, as a mean over polarisations. No transition at that point up to 3.0 eV higher has a mean Kane energy of 1 eV.", "Some polarisation reaches 1 per μm at 1.69 eV, and each has done so by 1.85 eV. But they don't all reach it at once until 2.85 eV.", "Up to 9 eV, the mean ε₂, smoothed by 0.1 eV, has 7 peaks, of which the lowest in energy and the most prominent are 0.63 at 1.9 eV, 2.4 at 2.6 eV, 2.5 at 6.0 eV and 3.2 at 8.0 eV.", "Light of 589 nm lies above the direct gap, so the index there is the real part of a complex one, which we haven't tested and which can change fast with the wavelength. The mean index rises by 0.1075 from 656 to 486 nm, for an Abbe number of 9.3, which doesn't count, since the crystal absorbs at or near those wavelengths.", "Sunlight (AM1.5G) offers 27.6 mA/cm² above the band gap of 1.54 eV, of which a film 500 nm thick on a mirror, with no reflection at its front, absorbs 14.6 by direct transitions. With only the radiative loss of a perfect absorber with that gap, a film's efficiency would be 16.4%. That is as uncertain as the absorption near the edge.", "The shift exceeds the gap that it corrects, so the strength of the absorption near the edge is uncertain. Where that absorption is strong, the index is uncertain too, even at long wavelengths. In a magnet one shift for all transitions is crude, and those within an ion's own shell, which colour many such crystals, are missing.", "The remaining notes are on the crystal's structure and ground state.", "The magnetic order is undecided, since the lowest states are too close to rank with confidence.", "The gap depends on the order: in r²SCAN+rVV10 and on the same k-points, another state, with a net moment of 1.0 μB per formula unit, has a gap that is 0.08 eV narrower."]}, "run_times": {"this_property": ["HSE06 single point with band energies (18 atoms, 18 k-points, bands at 5 k-points, spin-polarised): 1.9 min on 16 vCPUs (Intel Xeon).", "r²SCAN+rVV10 single point with independent-particle optics (18 atoms, 96 k-points, 48-point k-mesh for the optics, 180 bands, k·p interpolation between the k-points, spin-polarised): 1.7 min on 16 vCPUs (Intel Xeon).", "r²SCAN+rVV10 single point with independent-particle optics (18 atoms, 96 k-points, 1 k-point for the optics, 38 empty bands, spin-polarised): 78 s on 16 vCPUs (Intel Xeon).", "Together these used 79 vCPU-minutes."]}}